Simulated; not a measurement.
{"series": "A free film of TiO2, 6 layers of cations thick, with 4 in each, at its crystal's own lattice, doped with 1 × (2 Nd for Ti and 1 O vacancy) in the cell", "what_changes": "the phase and its face", "about": "These values are gathered from the members' own records, and the series may have further members that aren't given here. A pair of members is compared in the methods that have both. The methods disagree on it if two put it in opposite orders, each by more than any stated margin, and it's otherwise too close to tell if one is within that margin. Signs are counted likewise. A percentage is null where the mean size is within the margin. Agreement between methods doesn't show that they're right.", "quantities": [{"quantity": "the segregation energy from the middle to the top layer, in eV for each atom of the first-named dopant", "methods_and_checks": ["Single points, in VASP unless another code is named, on r²SCAN+rVV10 structures that the learned potential PET-MAD searched, at 0 K with static nuclei. One-shot HSE06 is HSE06's energy and levels on r²SCAN+rVV10's orbitals, without self-consistency. Each member is in the lowest form that was found to keep its phase and its dopants' depth, and their sites in those needn't be alike. r²SCAN+rVV10's segregation energies, against 4 estimated from annealed surfaces (Y in ZrO2 and Al2O3, Ca in MgO and Mg in Al2O3): 143% off on average (our mark is 50%), and 3 are too large in size; 4 of 4 have the right sign. This missed our marks. Their trends across dopants, and the solution energies, are unchecked. A search with twice the effort, from another seed, found a lower form, by over 0.05 eV a cell, in 3 of 35 of the dopants' depths that keep their phase. The largest gain was 1.05 eV a cell, or 70% of their mean solution energy."], "members": [{"member": "anatase (I4₁/amd), (101)", "note": "Its record lists doubts. With the dopants in the second layer, the O vacancy has ended at or partly at the top face, so the values there include its own segregation.", "r²SCAN+rVV10": -0.263, "r²SCAN": -0.175, "PBEsol": -0.194, "LDA": -0.418, "one-shot HSE06": -0.219}, {"member": "rutile (P4₂/mnm), (110)", "note": "Its record lists doubts. With the dopants in the middle, the film is 1.1 Å thicker than undoped, so the values that count from there include that swelling, and needn't hold for dilute dopants.", "r²SCAN+rVV10": -0.395, "r²SCAN": -0.234, "PBEsol": -0.204, "LDA": -0.394, "one-shot HSE06": -0.167}], "agreement": {"margin": 0.03, "all methods": {"on_each_member's_sign": {"agree": 2, "disagree": 0}, "on_each_pair's_order": {"agree": 0, "disagree": 1}}, "r²SCAN against r²SCAN+rVV10": {"on_each_member's_sign": {"agree": 2, "disagree": 0}, "on_each_pair's_order": {"agree": 1, "disagree": 0}, "mean_difference": 0.125, "mean_absolute_difference_as_percent_of_the_mean_size": 37.8, "mean_absolute_difference_in_changes_between_members_as_percent_of_their_mean_size": 55.3}, "PBEsol against r²SCAN+rVV10": {"on_each_member's_sign": {"agree": 2, "disagree": 0}, "on_each_pair's_order": {"agree": 0, "disagree": 0, "too_close_to_tell": 1}, "mean_difference": 0.13, "mean_absolute_difference_as_percent_of_the_mean_size": 39.5, "mean_absolute_difference_in_changes_between_members_as_percent_of_their_mean_size": 92.4}, "LDA against r²SCAN+rVV10": {"on_each_member's_sign": {"agree": 2, "disagree": 0}, "on_each_pair's_order": {"agree": 0, "disagree": 0, "too_close_to_tell": 1}, "mean_difference": -0.077, "mean_absolute_difference_as_percent_of_the_mean_size": 23.7, "mean_absolute_difference_in_changes_between_members_as_percent_of_their_mean_size": 118.2}, "one-shot HSE06 against r²SCAN+rVV10": {"on_each_member's_sign": {"agree": 2, "disagree": 0}, "on_each_pair's_order": {"agree": 0, "disagree": 1}, "mean_difference": 0.136, "mean_absolute_difference_as_percent_of_the_mean_size": 41.3, "mean_absolute_difference_in_changes_between_members_as_percent_of_their_mean_size": 139.4}}}, {"quantity": "the segregation energy from the middle to the second layer, in eV for each atom of the first-named dopant", "methods_and_checks": ["Single points, in VASP unless another code is named, on r²SCAN+rVV10 structures that the learned potential PET-MAD searched, at 0 K with static nuclei. One-shot HSE06 is HSE06's energy and levels on r²SCAN+rVV10's orbitals, without self-consistency. Each member is in the lowest form that was found to keep its phase and its dopants' depth, and their sites in those needn't be alike. r²SCAN+rVV10's segregation energies, against 4 estimated from annealed surfaces (Y in ZrO2 and Al2O3, Ca in MgO and Mg in Al2O3): 143% off on average (our mark is 50%), and 3 are too large in size; 4 of 4 have the right sign. This missed our marks. Their trends across dopants, and the solution energies, are unchecked. A search with twice the effort, from another seed, found a lower form, by over 0.05 eV a cell, in 3 of 35 of the dopants' depths that keep their phase. The largest gain was 1.05 eV a cell, or 70% of their mean solution energy."], "members": [{"member": "anatase (I4₁/amd), (101)", "note": "Its record lists doubts. With the dopants in the second layer, the O vacancy has ended at or partly at the top face, so the values there include its own segregation.", "r²SCAN+rVV10": -0.162, "r²SCAN": -0.096, "PBEsol": -0.124, "LDA": -0.229, "one-shot HSE06": -0.099}, {"member": "rutile (P4₂/mnm), (110)", "note": "Its record lists doubts. With the dopants in the middle, the film is 1.1 Å thicker than undoped, so the values that count from there include that swelling, and needn't hold for dilute dopants.", "r²SCAN+rVV10": -0.106, "r²SCAN": -0.002, "PBEsol": -0.018, "LDA": -0.15, "one-shot HSE06": 0.053}], "agreement": {"margin": 0.03, "all methods": {"on_each_member's_sign": {"agree": 1, "disagree": 1}, "on_each_pair's_order": {"agree": 1, "disagree": 0}}, "r²SCAN against r²SCAN+rVV10": {"on_each_member's_sign": {"agree": 1, "disagree": 0, "too_close_to_tell": 1}, "on_each_pair's_order": {"agree": 1, "disagree": 0}, "mean_difference": 0.085, "mean_absolute_difference_as_percent_of_the_mean_size": 63.4, "mean_absolute_difference_in_changes_between_members_as_percent_of_their_mean_size": 67.9}, "PBEsol against r²SCAN+rVV10": {"on_each_member's_sign": {"agree": 1, "disagree": 0, "too_close_to_tell": 1}, "on_each_pair's_order": {"agree": 1, "disagree": 0}, "mean_difference": 0.063, "mean_absolute_difference_as_percent_of_the_mean_size": 47.0, "mean_absolute_difference_in_changes_between_members_as_percent_of_their_mean_size": 89.3}, "LDA against r²SCAN+rVV10": {"on_each_member's_sign": {"agree": 2, "disagree": 0}, "on_each_pair's_order": {"agree": 1, "disagree": 0}, "mean_difference": -0.0555, "mean_absolute_difference_as_percent_of_the_mean_size": 41.4, "mean_absolute_difference_in_changes_between_members_as_percent_of_their_mean_size": 41.1}, "one-shot HSE06 against r²SCAN+rVV10": {"on_each_member's_sign": {"agree": 1, "disagree": 1}, "on_each_pair's_order": {"agree": 1, "disagree": 0}, "mean_difference": 0.111, "mean_absolute_difference_as_percent_of_the_mean_size": 82.8, "mean_absolute_difference_in_changes_between_members_as_percent_of_their_mean_size": 171.4}}}, {"quantity": "the segregation energy from the second to the top layer, in eV for each atom of the first-named dopant", "methods_and_checks": ["Single points, in VASP unless another code is named, on r²SCAN+rVV10 structures that the learned potential PET-MAD searched, at 0 K with static nuclei. One-shot HSE06 is HSE06's energy and levels on r²SCAN+rVV10's orbitals, without self-consistency. Each member is in the lowest form that was found to keep its phase and its dopants' depth, and their sites in those needn't be alike. r²SCAN+rVV10's segregation energies, against 4 estimated from annealed surfaces (Y in ZrO2 and Al2O3, Ca in MgO and Mg in Al2O3): 143% off on average (our mark is 50%), and 3 are too large in size; 4 of 4 have the right sign. This missed our marks. Their trends across dopants, and the solution energies, are unchecked. A search with twice the effort, from another seed, found a lower form, by over 0.05 eV a cell, in 3 of 35 of the dopants' depths that keep their phase. The largest gain was 1.05 eV a cell, or 70% of their mean solution energy."], "members": [{"member": "anatase (I4₁/amd), (101)", "note": "Its record lists doubts. With the dopants in the second layer, the O vacancy has ended at or partly at the top face, so the values there include its own segregation.", "r²SCAN+rVV10": -0.101, "r²SCAN": -0.079, "PBEsol": -0.07, "LDA": -0.189, "one-shot HSE06": -0.121}, {"member": "rutile (P4₂/mnm), (110)", "note": "Its record lists doubts. With the dopants in the middle, the film is 1.1 Å thicker than undoped, so the values that count from there include that swelling, and needn't hold for dilute dopants.", "r²SCAN+rVV10": -0.289, "r²SCAN": -0.232, "PBEsol": -0.186, "LDA": -0.244, "one-shot HSE06": -0.221}], "agreement": {"margin": 0.03, "all methods": {"on_each_member's_sign": {"agree": 2, "disagree": 0}, "on_each_pair's_order": {"agree": 1, "disagree": 0}}, "r²SCAN against r²SCAN+rVV10": {"on_each_member's_sign": {"agree": 2, "disagree": 0}, "on_each_pair's_order": {"agree": 1, "disagree": 0}, "mean_difference": 0.0395, "mean_absolute_difference_as_percent_of_the_mean_size": 20.3, "mean_absolute_difference_in_changes_between_members_as_percent_of_their_mean_size": 18.6}, "PBEsol against r²SCAN+rVV10": {"on_each_member's_sign": {"agree": 2, "disagree": 0}, "on_each_pair's_order": {"agree": 1, "disagree": 0}, "mean_difference": 0.067, "mean_absolute_difference_as_percent_of_the_mean_size": 34.4, "mean_absolute_difference_in_changes_between_members_as_percent_of_their_mean_size": 38.3}, "LDA against r²SCAN+rVV10": {"on_each_member's_sign": {"agree": 2, "disagree": 0}, "on_each_pair's_order": {"agree": 1, "disagree": 0}, "mean_difference": -0.0215, "mean_absolute_difference_as_percent_of_the_mean_size": 34.1, "mean_absolute_difference_in_changes_between_members_as_percent_of_their_mean_size": 70.7}, "one-shot HSE06 against r²SCAN+rVV10": {"on_each_member's_sign": {"agree": 2, "disagree": 0}, "on_each_pair's_order": {"agree": 1, "disagree": 0}, "mean_difference": 0.024, "mean_absolute_difference_as_percent_of_the_mean_size": 22.6, "mean_absolute_difference_in_changes_between_members_as_percent_of_their_mean_size": 46.8}}}, {"quantity": "the solution energy in the middle, against the dopants' and the host's own compounds, in eV for each atom of the first-named dopant", "methods_and_checks": ["Single points, in VASP unless another code is named, on r²SCAN+rVV10 structures that the learned potential PET-MAD searched, at 0 K with static nuclei. One-shot HSE06 is HSE06's energy and levels on r²SCAN+rVV10's orbitals, without self-consistency. Each member is in the lowest form that was found to keep its phase and its dopants' depth, and their sites in those needn't be alike. r²SCAN+rVV10's segregation energies, against 4 estimated from annealed surfaces (Y in ZrO2 and Al2O3, Ca in MgO and Mg in Al2O3): 143% off on average (our mark is 50%), and 3 are too large in size; 4 of 4 have the right sign. This missed our marks. Their trends across dopants, and the solution energies, are unchecked. A search with twice the effort, from another seed, found a lower form, by over 0.05 eV a cell, in 3 of 35 of the dopants' depths that keep their phase. The largest gain was 1.05 eV a cell, or 70% of their mean solution energy."], "members": [{"member": "anatase (I4₁/amd), (101)", "note": "Its record lists doubts. With the dopants in the second layer, the O vacancy has ended at or partly at the top face, so the values there include its own segregation.", "r²SCAN+rVV10": 0.726, "r²SCAN": 0.657, "PBEsol": 0.735, "LDA": 0.962, "one-shot HSE06": 0.768}, {"member": "rutile (P4₂/mnm), (110)", "note": "Its record lists doubts. With the dopants in the middle, the film is 1.1 Å thicker than undoped, so the values that count from there include that swelling, and needn't hold for dilute dopants.", "r²SCAN+rVV10": 0.71, "r²SCAN": 0.544, "PBEsol": 0.47, "LDA": 0.668, "one-shot HSE06": 0.43}], "agreement": {"margin": 0.03, "all methods": {"on_each_member's_sign": {"agree": 2, "disagree": 0}, "on_each_pair's_order": {"agree": 0, "disagree": 0, "too_close_to_tell": 1}}, "r²SCAN against r²SCAN+rVV10": {"on_each_member's_sign": {"agree": 2, "disagree": 0}, "on_each_pair's_order": {"agree": 0, "disagree": 0, "too_close_to_tell": 1}, "mean_difference": -0.117, "mean_absolute_difference_as_percent_of_the_mean_size": 16.4, "mean_absolute_difference_in_changes_between_members_as_percent_of_their_mean_size": null}, "PBEsol against r²SCAN+rVV10": {"on_each_member's_sign": {"agree": 2, "disagree": 0}, "on_each_pair's_order": {"agree": 0, "disagree": 0, "too_close_to_tell": 1}, "mean_difference": -0.115, "mean_absolute_difference_as_percent_of_the_mean_size": 17.3, "mean_absolute_difference_in_changes_between_members_as_percent_of_their_mean_size": null}, "LDA against r²SCAN+rVV10": {"on_each_member's_sign": {"agree": 2, "disagree": 0}, "on_each_pair's_order": {"agree": 0, "disagree": 0, "too_close_to_tell": 1}, "mean_difference": 0.097, "mean_absolute_difference_as_percent_of_the_mean_size": 19.4, "mean_absolute_difference_in_changes_between_members_as_percent_of_their_mean_size": null}, "one-shot HSE06 against r²SCAN+rVV10": {"on_each_member's_sign": {"agree": 2, "disagree": 0}, "on_each_pair's_order": {"agree": 0, "disagree": 0, "too_close_to_tell": 1}, "mean_difference": -0.119, "mean_absolute_difference_as_percent_of_the_mean_size": 22.4, "mean_absolute_difference_in_changes_between_members_as_percent_of_their_mean_size": null}}}, {"quantity": "the solution energy in the top layer, against the dopants' and the host's own compounds, in eV for each atom of the first-named dopant", "methods_and_checks": ["Single points, in VASP unless another code is named, on r²SCAN+rVV10 structures that the learned potential PET-MAD searched, at 0 K with static nuclei. One-shot HSE06 is HSE06's energy and levels on r²SCAN+rVV10's orbitals, without self-consistency. Each member is in the lowest form that was found to keep its phase and its dopants' depth, and their sites in those needn't be alike. r²SCAN+rVV10's segregation energies, against 4 estimated from annealed surfaces (Y in ZrO2 and Al2O3, Ca in MgO and Mg in Al2O3): 143% off on average (our mark is 50%), and 3 are too large in size; 4 of 4 have the right sign. This missed our marks. Their trends across dopants, and the solution energies, are unchecked. A search with twice the effort, from another seed, found a lower form, by over 0.05 eV a cell, in 3 of 35 of the dopants' depths that keep their phase. The largest gain was 1.05 eV a cell, or 70% of their mean solution energy."], "members": [{"member": "anatase (I4₁/amd), (101)", "note": "Its record lists doubts. With the dopants in the second layer, the O vacancy has ended at or partly at the top face, so the values there include its own segregation.", "r²SCAN+rVV10": 0.464, "r²SCAN": 0.482, "PBEsol": 0.541, "LDA": 0.544, "one-shot HSE06": 0.549}, {"member": "rutile (P4₂/mnm), (110)", "note": "Its record lists doubts. With the dopants in the middle, the film is 1.1 Å thicker than undoped, so the values that count from there include that swelling, and needn't hold for dilute dopants.", "r²SCAN+rVV10": 0.315, "r²SCAN": 0.309, "PBEsol": 0.266, "LDA": 0.274, "one-shot HSE06": 0.263}], "agreement": {"margin": 0.03, "all methods": {"on_each_member's_sign": {"agree": 2, "disagree": 0}, "on_each_pair's_order": {"agree": 1, "disagree": 0}}, "r²SCAN against r²SCAN+rVV10": {"on_each_member's_sign": {"agree": 2, "disagree": 0}, "on_each_pair's_order": {"agree": 1, "disagree": 0}, "mean_difference": 0.006, "mean_absolute_difference_as_percent_of_the_mean_size": 3.1, "mean_absolute_difference_in_changes_between_members_as_percent_of_their_mean_size": 16.1}, "PBEsol against r²SCAN+rVV10": {"on_each_member's_sign": {"agree": 2, "disagree": 0}, "on_each_pair's_order": {"agree": 1, "disagree": 0}, "mean_difference": 0.014, "mean_absolute_difference_as_percent_of_the_mean_size": 16.2, "mean_absolute_difference_in_changes_between_members_as_percent_of_their_mean_size": 84.6}, "LDA against r²SCAN+rVV10": {"on_each_member's_sign": {"agree": 2, "disagree": 0}, "on_each_pair's_order": {"agree": 1, "disagree": 0}, "mean_difference": 0.0195, "mean_absolute_difference_as_percent_of_the_mean_size": 15.5, "mean_absolute_difference_in_changes_between_members_as_percent_of_their_mean_size": 81.2}, "one-shot HSE06 against r²SCAN+rVV10": {"on_each_member's_sign": {"agree": 2, "disagree": 0}, "on_each_pair's_order": {"agree": 1, "disagree": 0}, "mean_difference": 0.0165, "mean_absolute_difference_as_percent_of_the_mean_size": 17.6, "mean_absolute_difference_in_changes_between_members_as_percent_of_their_mean_size": 91.9}}}, {"quantity": "the change in the top's vacuum level over the bottom's, with the dopants in the top layer, in eV", "methods_and_checks": ["Single points, in VASP unless another code is named, on r²SCAN+rVV10 structures that the learned potential PET-MAD searched, at 0 K with static nuclei. One-shot HSE06 is HSE06's energy and levels on r²SCAN+rVV10's orbitals, without self-consistency. Each member is in the lowest form that was found to keep its phase and its dopants' depth, and their sites in those needn't be alike. It hasn't been checked against measurements. A search with twice the effort, from another seed, found a lower form, by over 0.05 eV a cell, in 3 of 35 of the dopants' depths that keep their phase. The largest gain was 1.05 eV a cell, or 70% of their mean solution energy. A doped film often has several nearly tied forms, and which is lowest can change the vacuum's step by 1 eV, or as much as its whole size."], "members": [{"member": "anatase (I4₁/amd), (101)", "note": "Its record lists doubts. With the dopants in the second layer, the O vacancy has ended at or partly at the top face, so the values there include its own segregation.", "r²SCAN+rVV10": -1.75, "r²SCAN": -1.76, "PBEsol": -1.72, "LDA": -1.72}, {"member": "rutile (P4₂/mnm), (110)", "note": "Its record lists doubts. With the dopants in the middle, the film is 1.1 Å thicker than undoped, so the values that count from there include that swelling, and needn't hold for dilute dopants.", "r²SCAN+rVV10": 0.08, "r²SCAN": 0.08, "PBEsol": 0.06, "LDA": 0.05}], "agreement": {"margin": 0.05, "all methods": {"on_each_member's_sign": {"agree": 1, "disagree": 0, "too_close_to_tell": 1}, "on_each_pair's_order": {"agree": 1, "disagree": 0}}, "r²SCAN against r²SCAN+rVV10": {"on_each_member's_sign": {"agree": 2, "disagree": 0}, "on_each_pair's_order": {"agree": 1, "disagree": 0}, "mean_difference": -0.005, "mean_absolute_difference_as_percent_of_the_mean_size": 0.5, "mean_absolute_difference_in_changes_between_members_as_percent_of_their_mean_size": 0.5}, "PBEsol against r²SCAN+rVV10": {"on_each_member's_sign": {"agree": 2, "disagree": 0}, "on_each_pair's_order": {"agree": 1, "disagree": 0}, "mean_difference": 0.005, "mean_absolute_difference_as_percent_of_the_mean_size": 2.7, "mean_absolute_difference_in_changes_between_members_as_percent_of_their_mean_size": 2.7}, "LDA against r²SCAN+rVV10": {"on_each_member's_sign": {"agree": 1, "disagree": 0, "too_close_to_tell": 1}, "on_each_pair's_order": {"agree": 1, "disagree": 0}, "mean_difference": 0.0, "mean_absolute_difference_as_percent_of_the_mean_size": 3.3, "mean_absolute_difference_in_changes_between_members_as_percent_of_their_mean_size": 3.3}}}]}